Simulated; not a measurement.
{"formula": "CaCuSb", "space_group": "P6_3/mmc", "property": "point defect", "of": {"defect": "O on Sb's site"}, "method": {"name": "HSE06 supercell at one k-point, with the atoms held where r²SCAN left them after a search in PBEsol, and corrected for its size", "program": "VASP 6.6.1, with our DFT code for the band gap and the permittivities, and pydefect 0.10.1 for the correction", "known_error": "Twenty donors' levels were 0.13 eV from measured ones on average, but the eight deeper than 0.1 eV were 0.3 off and the worst 1.2; those tests had no host whose gap r²SCAN closes."}, "notes": ["Charges from +1 to −3 were calculated, in a supercell of 48 atoms whose images lie 11.3 Å apart. There, at one mean-value k-point, away from Γ, VASP relaxed 19 defect structures with PBEsol, and then, with r²SCAN, the best at each charge that the defect held. A relaxation stops, often at its first step in the second functional, once it is predicted to gain under 4 meV more in the first or 8 meV in the second, and that gain is counted. One that runs out of steps may have up to 50 meV left. The size correction (after Kumagai and Oba) uses a static permittivity of 18 to 24 by axis, from our DFT code's perturbation theory with r²SCAN. That functional gives this crystal next to no gap, so the permittivity is a rough one, from a coarse k-mesh that avoids the points of high symmetry, and with the response to a field in HSE06."], "caution": "Some of these results are doubtful; see the notes after them.", "structure": {"cell": {"a": 4.432, "c": 8.241}, "sites": [["Ca", "2a", 0, 0, 0], ["Cu", "2c", "1/3", "2/3", 0.25], ["Sb", "2d", "1/3", "2/3", 0.75]], "relaxed_in": "r²SCAN", "starting_structure": "a measured one from the Crystallography Open Database"}, "values": {"host_band_gap_eV": 0.29}, "ground_state": {"method": "r²SCAN", "program": "our DFT code", "energy_above_hull_meV_per_atom": 0, "magnetic_order": "none"}, "notes_on_the_results": {"notes": ["VASP then ran HSE06 on three of the defect's structures and on the perfect cell, with the atoms held. Those are the states that were stable in r²SCAN or might become so, and the hybrid hasn't tested any other charge. The valence-band top is the perfect cell's highest level, moved by r²SCAN's step from its k-point to the true top, and the gap of 0.3 eV is HSE06's by our DFT code. Spin–orbit coupling is left out, and may narrow that gap by up to a few tenths of an eV.", "A carrier that is widely spread in r²SCAN isn't shown to be localised in the hybrid. In so small a cell its exchange with itself and the size correction then make its level too deep, so that isn't settled. In our tests such acceptors came out 0.15 to 0.35 eV deeper than measured.", "As the Fermi level rises through the gap, the defect's charge goes from 0 to −1, then −2. (0/−1) is shallow: no deeper state of its hole was found, and a hydrogen-like model with a calculated band mass of 0.17 free-electron masses binds it by under 0.01 eV. (−1/−2) isn't settled, and came out 0.06 eV above the valence-band top and 0.23 eV below the conduction-band bottom. No positive state was found to be stable in the gap.", "Counting from the valence-band top, the study from r²SCAN's energies, in the same gap, has (0/−1) shallow, under 0.01 eV from the valence-band top by a hydrogen-like model; (−1/−2) shallow, about 0.024 eV from the valence-band top by a hydrogen-like model; (−2/−3) shallow, about 0.054 eV from the valence-band top by a hydrogen-like model.", "At a charge of −1, it has 1 Cu at 1.97 Å and 3 Ca at 2.22 to 2.27 Å, where Sb had 3 Cu at 2.56 Å and 6 Ca at 3.29 Å (of which 3 Ca are now 4.56 to 4.60 Å away and 2 Cu are now 3.23 to 3.27 Å away), and lies 1.7 Å off the site, and one Cu atom has moved 2.8 Å towards the defect's site. At a charge of −2, with one unpaired electron and 40% of the atoms' spin on three Cu, it has 2 Cu at 2.08 to 2.22 Å and 3 Ca at 2.21 to 2.27 Å, where Sb had 3 Cu at 2.56 Å and 6 Ca at 3.29 Å (of which 3 Ca are now 4.63 to 4.66 Å away and 2 Cu are now 3.30 Å away), and lies 1.8 Å off the site, and one Cu atom has moved 2.8 Å towards the defect's site.", "That near the conduction-band bottom, and at so high a charge, (−1/−2) may not lie in the gap at all, given the error of the correction for the cell's size.", "With so narrow a gap in r²SCAN the bands are far from parabolic, so the band mass is rough, and so is a shallow level's depth. Only the nearest neighbours are listed, so longer bonds may be left out.", "In r²SCAN the crystal's bands meet or nearly do, so its step to the valence-band top is rough.", "The remaining notes are on the crystal's structure and ground state.", "The ground state's bands, in r²SCAN, touch or overlap only slightly, and that functional can close a real gap.", "Spin–orbit coupling takes the ground state's density of states at the Fermi level from 0.02 to 0.06 per eV per atom."]}, "run_times": {"this_property": ["Our DFT code, r²SCAN single point (6 atoms, 75 k-points): 5 s on 4 vCPUs (AMD EPYC).", "Our DFT code, HSE06 single point with band energies (6 atoms, 144 k-points, bands at 1 k-point): 30 s on 16 vCPUs (AMD EPYC).", "Our DFT code, r²SCAN single point with band energies (6 atoms, 196 k-points, bands at 4 k-points): 7 s on 4 vCPUs (AMD EPYC).", "Our DFT code, r²SCAN DFPT permittivity and Born charges with their ground state, stopped by an error (6 atoms, 75 k-points): 64 s on 16 vCPUs (AMD EPYC).", "Our DFT code, HSE06 DFPT permittivity and Born charges with their ground state (6 atoms, 75 k-points): 12 min on 16 vCPUs (AMD EPYC).", "Our DFT code, r²SCAN DFPT Γ-point phonons with their ground state (6 atoms, 75 k-points): 8.6 min on 4 vCPUs (AMD EPYC).", "pydefect, finite-size charge corrections, 22 runs: 2 to 4 s each on 4 vCPUs, summing to 53 s.", "Its runs, timed or not, include those on the perfect crystal, and the semilocal search for the defect's structures."]}}